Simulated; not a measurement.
{"material": "amorphous SiO₂/largely crystalline HfO₂ with an oxide layer of 75% Mo and 25% In", "family": "dipole layers between amorphous silica and largely crystalline hafnia", "design": {"dopant": "Mo", "codopant": "In", "share": 25}, "added_cations_1e14_per_cm2": {"In": 1.81, "Mo": 5.44}, "method": "Learned potentials made this structure. NEP89 quenched the two films, and PET-MAD relaxed them, and then, with every mass set to 25 u, melted the middle of the stack at 5000 K, held it at 3200 K for 4.5 ps, cooled it to 1400 K in 9 ps and then to 100 K, and relaxed it. r²SCAN at 500 eV (PAW, Γ point, dipole correction) then relaxed it for up to 12 steps, towards 0.12 eV/Å. Atoms tagged 0 stayed where the potentials put them, and those tagged 2 moved as one body. The undoped stacks' and crystalline oxides' values were calculated beforehand in the DFT code, with the same PAW files. A threshold shift is the vacuum step of a blank, which is the same stack with a layer of HfO₂, less this stack's.", "check_against_measurements": "This method missed its check: for six elements, differences between mean shifts were 0.32 V off, where 0.25 was allowed and predicting no change gives 0.44. That supports a large change's direction, and not its size. The other quantities are unchecked. No measured shift was compared for In. No measured shift was compared for Mo.", "limits": "There is no silicon channel, gate metal or fixed charge, and the layer was put at the interface by hand. The potentials have no explicit long-range electrostatics. PET-MAD's energies favour large dipoles more than r²SCAN's do, so it probably exaggerates differences between layers. The slab's free faces can set its gap. The melt's height is fixed by an assumed volume for each oxide, which the added thickness mostly repeats.", "note": "This is one small glass. Its step scatters from glass to glass by 0.6 to 1.2 V, depending on the layer, so only the mean of many is a prediction. A state's shares are as the DFT code divides it among the atoms, and another division would give other shares.", "zero_of_the_shifts": "The blank only adds HfO₂ to HfO₂, which should shift nothing, yet its vacuum step lies 0.26 ± 0.05 V from that of the stack with no layer, for an unknown cause. So the zero of these shifts is unsure by about that much, and those from the blank were mostly more negative than the measured ones.", "threshold_shift_of_all_cells_V": {"mean": -0.289, "standard_error": 0.073, "cells": 125, "mean_from_the_stack_with_no_layer": -0.028}, "r2SCAN": {"vacuum_step_hafnia_less_silica_eV": -1.232, "slab_gap_eV": 2.232, "highest_filled_state_shares": {"O": 0.93, "Si": 0.07, "Hf": 0.0, "Mo": 0.0, "In": 0.0}, "lowest_empty_state_shares": {"O": 0.34, "Si": 0.0, "Hf": 0.04, "Mo": 0.61, "In": 0.0}, "threshold_shift_V": 0.226, "largest_force_left_eV_per_angstrom": 0.113, "dopants": {"In": {"effective_coordination_number": 4.52, "oxygen_bond_angstrom": 2.118, "share_of_its_oxygens_on_Si": 0.1, "share_of_its_oxygens_on_Hf": 0.7}, "Mo": {"effective_coordination_number": 3.99, "oxygen_bond_angstrom": 1.789, "share_of_its_oxygens_on_Si": 0.04, "share_of_its_oxygens_on_Hf": 0.67}}, "Si_O_Si_bridges": 45, "oxygens_on_one_Si": 5, "O_O_bonds": 0}, "structure_from_the_learned_potentials": {"cell_angstrom": [10.5, 10.5, 30.0], "elements": "O Si O Si O O O O O O Si O Si O O O O Si O Si O O O Si O O Si O O O O Si Si Si O O Si O Si O O O O O O O Si Si Si O Si O Si Si O Si O O O O Si O Si Si O O O O O O Si O O Hf O O Hf Hf Hf Hf O Hf O O Hf O Hf Hf Hf Hf O Hf O O O Hf O O Hf Hf O O O O O O O O O O O Hf Hf O O O O O Hf O Hf Hf O Hf Hf O O O Hf O O O O O O O Hf O O O O O O O O O O O Mo Mo O O In Mo O O O O O O Mo O O Mo O O O Mo O O O In O", "tags": "01110011101001001010010001100110000011100011000111010000011110111111101121121222211212222111122112211222212212121121222121121112222112111112121111111111111111111111111111111", "positions_angstrom": [[3.092, 1.121, 7.401], [1.759, 10.132, 11.238], [5.473, 5.792, 9.447], [6.826, 9.016, 10.896], [2.183, 6.984, 5.61], [3.866, 6.94, 7.651], [1.686, 2.395, 9.186], [1.318, 8.629, 11.694], [2.493, 2.256, 13.033], [9.058, 6.115, 8.319], [3.757, 1.301, 12.71], [5.565, 9.463, 7.243], [1.804, 0.98, 8.367], [0.582, 4.78, 9.469], [3.583, 2.873, 5.587], [0.832, 9.074, 6.249], [2.639, 2.812, 16.234], [8.568, 6.41, 6.809], [1.869, 10.35, 9.588], [7.041, 9.083, 7.805], [3.903, 4.361, 7.884], [1.186, 7.665, 14.246], [1.005, 6.893, 7.922], [4.42, 4.039, 6.37], [9.868, 6.897, 5.92], [5.668, 7.92, 11.157], [6.291, 1.599, 11.386], [9.535, 0.22, 5.241], [8.294, 2.97, 7.87], [0.452, 3.192, 11.536], [4.774, 2.042, 11.652], [8.001, 0.454, 5.773], [0.483, 0.132, 5.975], [3.167, 1.306, 5.796], [6.786, 10.088, 5.036], [8.024, 4.979, 6.186], [3.144, 5.523, 11.381], [7.527, 6.105, 11.245], [8.863, 7.106, 11.45], [7.524, 7.674, 7.051], [7.779, 2.079, 5.595], [0.487, 0.898, 7.422], [7.211, 8.886, 9.342], [9.902, 6.85, 12.676], [7.997, 10.326, 7.303], [5.934, 3.531, 6.577], [3.774, 6.914, 6.006], [8.276, 2.179, 9.266], [1.346, 3.563, 10.23], [3.208, 10.473, 11.932], [7.532, 3.424, 6.519], [4.708, 5.63, 11.881], [3.947, 5.738, 8.757], [5.308, 9.598, 5.646], [4.627, 8.132, 5.295], [0.841, 7.464, 6.398], [4.285, 0.281, 5.229], [6.903, 2.412, 10.1], [8.193, 8.581, 11.657], [0.703, 0.663, 11.932], [0.906, 2.104, 12.648], [4.343, 5.45, 5.542], [10.497, 6.217, 9.019], [5.891, 6.316, 10.942], [10.001, 7.106, 10.272], [2.034, 6.169, 12.333], [2.767, 4.022, 10.907], [2.975, 6.26, 9.924], [2.533, 10.265, 19.283], [1.712, 0.873, 5.164], [0.985, 7.37, 12.685], [1.27, 10.304, 14.44], [3.719, 3.116, 22.958], [6.756, 4.961, 19.536], [2.552, 2.894, 19.346], [8.919, 8.363, 24.912], [1.197, 1.313, 19.691], [10.216, 3.112, 24.541], [2.305, 8.364, 23.44], [4.968, 3.112, 24.542], [6.44, 10.112, 23.15], [0.799, 6.896, 15.975], [3.307, 4.925, 17.97], [8.968, 6.611, 22.955], [9.168, 10.154, 20.804], [8.919, 1.365, 24.912], [10.216, 6.611, 24.54], [10.217, 10.111, 24.541], [7.553, 1.362, 23.437], [0.58, 3.154, 15.837], [7.715, 8.542, 21.303], [3.849, 2.982, 20.881], [5.193, 5.867, 20.276], [8.968, 10.111, 22.955], [3.67, 8.365, 24.916], [1.321, 4.534, 19.301], [7.829, 3.047, 19.191], [3.67, 4.869, 24.916], [2.304, 4.865, 23.441], [3.53, 6.672, 20.779], [0.306, 1.215, 16.612], [0.86, 4.862, 24.963], [3.67, 1.365, 24.915], [8.92, 4.864, 24.913], [1.191, 6.614, 23.152], [1.587, 6.509, 19.805], [8.97, 3.112, 22.954], [6.113, 8.361, 24.96], [0.013, 10.209, 19.219], [6.441, 3.112, 23.152], [7.696, 10.154, 19.357], [4.967, 10.111, 24.542], [9.15, 3.017, 20.751], [0.08, 4.554, 20.968], [6.112, 1.362, 24.963], [3.516, 9.774, 16.538], [1.19, 3.112, 23.153], [1.191, 10.114, 23.152], [7.554, 4.862, 23.437], [7.821, 1.374, 21.267], [2.303, 1.363, 23.441], [1.322, 8.562, 19.404], [5.518, 3.426, 19.936], [7.553, 8.363, 23.437], [3.873, 10.102, 20.786], [2.808, 4.777, 21.24], [7.869, 4.863, 21.247], [3.719, 10.113, 22.957], [4.967, 6.611, 24.541], [6.44, 6.612, 23.15], [3.719, 6.615, 22.956], [2.988, 6.708, 16.044], [6.328, 0.013, 11.101], [0.862, 8.362, 24.964], [8.817, 0.245, 14.388], [2.536, 1.309, 21.335], [6.354, 1.557, 19.379], [7.038, 5.026, 17.385], [10.35, 1.334, 21.184], [0.862, 1.361, 24.965], [5.116, 8.4, 21.093], [6.112, 4.861, 24.963], [3.6, 7.849, 18.91], [5.306, 9.952, 19.182], [9.238, 6.328, 16.068], [5.178, 1.809, 17.879], [5.047, 1.247, 20.956], [4.608, 1.063, 14.091], [10.383, 10.438, 15.38], [3.214, 4.67, 16.233], [6.869, 7.313, 18.947], [1.566, 4.885, 15.164], [4.299, 1.234, 16.177], [3.736, 8.103, 17.104], [0.533, 4.94, 17.426], [4.733, 4.497, 15.533], [0.145, 2.394, 14.063], [10.183, 8.28, 20.664], [10.085, 8.862, 16.05], [5.344, 7.757, 16.773], [6.982, 0.479, 14.197], [7.087, 1.772, 12.805], [2.496, 8.491, 21.284], [8.792, 5.06, 17.214], [8.954, 5.615, 18.971], [1.417, 8.021, 17.489], [6.523, 0.872, 15.82], [6.512, 8.712, 19.883], [9.126, 3.517, 16.348], [9.403, 1.352, 9.843], [6.398, 9.45, 13.816], [9.639, 6.359, 20.972], [0.024, 2.872, 19.117]]}, "structure_after_r2SCAN": {"cell_angstrom": [10.5, 10.5, 30.0], "elements": "O Si O Si O O O O O O Si O Si O O O O Si O Si O O O Si O O Si O O O O Si Si Si O O Si O Si O O O O O O O Si Si Si O Si O Si Si O Si O O O O Si O Si Si O O O O O O Si O O Hf O O Hf Hf Hf Hf O Hf O O Hf O Hf Hf Hf Hf O Hf O O O Hf O O Hf Hf O O O O O O O O O O O Hf Hf O O O O O Hf O Hf Hf O Hf Hf O O O Hf O O O O O O O Hf O O O O O O O O O O O Mo Mo O O In Mo O O O O O O Mo O O Mo O O O Mo O O O In O", "tags": "01110011101001001010010001100110000011100011000111010000011110111111101121121222211212222111122112211222212212121121222121121112222112111112121111111111111111111111111111111", "positions_angstrom": [[3.092, 1.121, 7.401], [1.774, 10.108, 11.22], [5.474, 5.798, 9.448], [6.843, 9.005, 10.891], [2.183, 6.984, 5.61], [3.866, 6.94, 7.651], [1.686, 2.393, 9.183], [1.332, 8.608, 11.688], [2.512, 2.234, 12.998], [9.058, 6.115, 8.319], [3.774, 1.27, 12.692], [5.565, 9.463, 7.243], [1.804, 0.98, 8.367], [0.583, 4.776, 9.465], [3.583, 2.873, 5.587], [0.832, 9.074, 6.249], [2.686, 2.801, 16.228], [8.568, 6.41, 6.809], [1.875, 10.338, 9.575], [7.041, 9.083, 7.805], [3.903, 4.361, 7.884], [1.217, 7.641, 14.241], [1.005, 6.893, 7.922], [4.42, 4.039, 6.37], [9.868, 6.897, 5.92], [5.68, 7.917, 11.161], [6.304, 1.586, 11.372], [9.535, 0.22, 5.241], [8.294, 2.97, 7.87], [0.466, 3.182, 11.538], [4.786, 2.018, 11.638], [8.001, 0.454, 5.773], [0.483, 0.132, 5.975], [3.167, 1.306, 5.796], [6.786, 10.088, 5.036], [8.024, 4.979, 6.186], [3.154, 5.509, 11.376], [7.534, 6.101, 11.249], [8.876, 7.098, 11.449], [7.524, 7.674, 7.051], [7.779, 2.079, 5.595], [0.487, 0.898, 7.422], [7.215, 8.867, 9.337], [9.916, 6.838, 12.671], [7.997, 10.326, 7.303], [5.934, 3.531, 6.577], [3.774, 6.914, 6.006], [8.291, 2.185, 9.265], [1.35, 3.56, 10.226], [3.225, 10.451, 11.901], [7.532, 3.424, 6.519], [4.715, 5.625, 11.877], [3.947, 5.738, 8.757], [5.308, 9.598, 5.646], [4.627, 8.132, 5.295], [0.841, 7.464, 6.398], [4.285, 0.281, 5.229], [6.916, 2.403, 10.092], [8.213, 8.576, 11.646], [0.719, 0.637, 11.92], [0.93, 2.077, 12.629], [4.343, 5.45, 5.542], [10.498, 6.214, 9.016], [5.898, 6.315, 10.944], [10.008, 7.102, 10.269], [2.037, 6.141, 12.327], [2.776, 4.012, 10.893], [2.982, 6.258, 9.926], [2.559, 10.233, 19.268], [1.712, 0.873, 5.164], [1.002, 7.351, 12.681], [1.384, 10.283, 14.433], [3.734, 3.085, 22.936], [6.778, 4.933, 19.51], [2.581, 2.852, 19.32], [8.935, 8.331, 24.891], [1.211, 1.284, 19.658], [10.232, 3.08, 24.519], [2.32, 8.333, 23.418], [4.984, 3.081, 24.521], [6.455, 10.081, 23.129], [0.828, 6.873, 15.973], [3.323, 4.898, 17.99], [8.984, 6.58, 22.933], [9.186, 10.118, 20.775], [8.934, 1.333, 24.891], [10.231, 6.58, 24.519], [10.233, 10.08, 24.52], [7.569, 1.33, 23.415], [0.622, 3.139, 15.813], [7.748, 8.494, 21.275], [3.87, 2.955, 20.855], [5.225, 5.822, 20.303], [8.984, 10.079, 22.934], [3.686, 8.333, 24.894], [1.356, 4.51, 19.288], [7.856, 3.017, 19.18], [3.685, 4.837, 24.895], [2.319, 4.834, 23.419], [3.558, 6.637, 20.758], [0.39, 1.212, 16.607], [0.876, 4.831, 24.941], [3.685, 1.334, 24.894], [8.935, 4.832, 24.892], [1.206, 6.582, 23.13], [1.597, 6.487, 19.802], [8.985, 3.081, 22.933], [6.128, 8.33, 24.939], [0.028, 10.178, 19.196], [6.457, 3.08, 23.13], [7.72, 10.105, 19.335], [4.983, 10.08, 24.52], [9.176, 2.995, 20.732], [0.1, 4.533, 20.954], [6.127, 1.33, 24.942], [3.539, 9.747, 16.514], [1.206, 3.081, 23.132], [1.206, 10.083, 23.131], [7.57, 4.83, 23.416], [7.832, 1.345, 21.242], [2.318, 1.332, 23.419], [1.346, 8.535, 19.386], [5.541, 3.393, 19.907], [7.569, 8.331, 23.416], [3.893, 10.078, 20.774], [2.823, 4.742, 21.203], [7.886, 4.832, 21.22], [3.734, 10.082, 22.935], [4.982, 6.58, 24.519], [6.455, 6.58, 23.128], [3.735, 6.584, 22.935], [3.026, 6.683, 16.034], [6.353, 0.004, 11.087], [0.877, 8.331, 24.943], [8.916, 0.217, 14.327], [2.552, 1.28, 21.311], [6.386, 1.521, 19.373], [7.082, 4.984, 17.362], [10.364, 1.306, 21.15], [0.877, 1.33, 24.943], [5.145, 8.368, 21.099], [6.127, 4.83, 24.941], [3.635, 7.798, 18.884], [5.326, 9.915, 19.177], [9.27, 6.35, 16.065], [5.236, 1.754, 17.848], [5.056, 1.228, 20.936], [4.611, 1.022, 14.068], [10.483, 10.451, 15.348], [3.245, 4.654, 16.246], [6.858, 7.267, 18.935], [1.598, 4.859, 15.153], [4.362, 1.197, 16.142], [3.784, 8.081, 17.08], [0.569, 4.956, 17.415], [4.773, 4.508, 15.563], [0.186, 2.333, 14.06], [10.225, 8.262, 20.671], [10.156, 8.896, 16.032], [5.393, 7.759, 16.737], [7.092, 0.47, 14.152], [7.117, 1.777, 12.779], [2.529, 8.464, 21.258], [8.833, 5.065, 17.195], [8.986, 5.615, 18.948], [1.444, 7.99, 17.479], [6.591, 0.898, 15.75], [6.52, 8.672, 19.875], [9.19, 3.529, 16.313], [9.426, 1.367, 9.832], [6.464, 9.462, 13.763], [9.666, 6.342, 20.957], [0.05, 2.864, 19.098]]}, "run_times": ["melt and quench of 2 cells with the learned potential PET-MAD, 64 runs (173 atoms): 3,303 to 6,552 s each on 4 vCPUs (AMD EPYC).", "r²SCAN relaxation, 128 runs (173 atoms): 122 to 1,024 s each on 16 vCPUs (AMD EPYC, Intel Xeon).", "HSE06 single point, 3 runs (173 atoms): 577 to 1,211 s each on 16 vCPUs (AMD EPYC, Intel Xeon)."]}